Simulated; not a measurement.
{"formula": "Zn2VO4", "space_group": "P4_122", "property": "relaxed structure and formation energy", "method": {"name": "r²SCAN+U (U = 1 eV on V)", "program": "dft", "known_error": "On oxides and halides with a U in our tests, it missed measured formation enthalpies by 0.03 eV per atom and volumes by 1% on average. Its competing phases and elements may have used any of our builds. Put on one zero, their energies agreed within 0.13 meV per atom in nine of ten, but about one magnetic run in fifty ended in another state."}, "notes": ["The hull is built from a list of measured and predicted phases of these elements, in the same method. Most of those were relaxed by a learned potential and then loosely by DFT, which in a few left the potential's cell as it was.", "The energies of the metals with a U, and of O₂, F₂ and Cl₂, each have a shift that is fitted to measured formation enthalpies.", "A label such as Zn1 counts that element's sites, in the structure's order.", "The formation energy is relative to hcp Zn, V's fitted energy and O₂'s fitted energy.", "In our tests on six oxides and oxyhalides of Ti or V with one d electron, the gap in r²SCAN with a U was 0.1 to 0.7 eV too narrow in three, but about 0.8 too wide in the three whose measured gaps are only 0.1 to 0.2 eV.", "r²SCAN+U can choose the wrong magnetic order, or give one to a crystal that really has none.", "A U can give moments to a compound with one d electron that really has none, as it does the metal SrVO₃, and VO₂, whose ions really pair."], "caution": "Some of these results are doubtful; see the notes after them.", "values": {"formation_energy_eV_per_atom": -2.023, "energy_above_hull_meV_per_atom": 19, "band_gap_eV": 1.19, "gap_is_direct": false, "least_direct_gap_eV": 1.22, "density_g_per_cm3": 5.52, "volume_Å3_per_atom": 10.55, "magnetic_order": "antiferromagnetic", "kind_of_order_is_decided_in_this_method": true, "net_moment_μB_per_formula_unit": 0.0, "dimensions_of_bonding": 3, "is_polar": false, "nearest_neighbours_Å": {"V–O": 1.88, "Zn–O": 1.96}, "neighbours": {"Zn1": "6 O (2 at 2.07, 2 at 2.10 and 2 at 2.15 Å) [ZnO₆ octahedron, angles 81 to 101°]", "Zn2": "4 O at 1.96 Å [ZnO₄ tetrahedron]", "V": "6 O (2 at 1.88, 2 at 1.96 and 2 at 1.99 Å) [VO₆ octahedron, angles 81 to 95°]", "O1": "1 V at 1.88 Å and 3 Zn (1 at 1.96, 1 at 2.07 and 1 at 2.10 Å)", "O2": "2 V at 1.96 and 1.99 Å and 2 Zn at 1.96 and 2.15 Å"}, "shortest_distances_of_other_pairs_Å": {"Zn–Zn": 2.95, "Zn–V": 2.96, "V–V": 3.0}, "lowest_mixture_of_other_formulas": [{"formula": "Zn3V2O8", "space_group": "Cmce", "share_of_atoms": 0.464, "formation_energy_eV_per_atom": -2.085, "structure_is_from": "the Materials Project"}, {"formula": "ZnO", "space_group": "P6_3mc", "share_of_atoms": 0.286, "formation_energy_eV_per_atom": -1.71, "structure_is_from": "the Materials Project"}, {"formula": "ZnV2O4", "space_group": "I4_1/a", "share_of_atoms": 0.25, "formation_energy_eV_per_atom": -2.34, "structure_is_from": "the Materials Project"}], "energy_above_that_mixture_meV_per_atom": 19}, "measured": ["Measured on Zn2VO4 (Fd-3m): density 5200 kg/m³."], "structure": {"cell": {"a": 5.943, "c": 8.365}, "sites": [["Zn", "4a", 0, 0.2468, 0], ["Zn", "4c", 0.2524, 0.2524, 0.375], ["V", "4b", 0.5, 0.2437, 0], ["O", "8d", 0.0264, 0.269, 0.7501], ["O", "8d", 0.2695, 0.486, 0.9828]], "relaxed_in": "r²SCAN+U (U = 1 eV on V)", "before_relaxation": {"source": "a calculated one from the Alexandria database", "space_group": "P4_122", "cell": {"a": 6.045, "c": 8.498}, "sites": [["Zn", "4a", 0, 0.2454, 0], ["Zn", "4c", 0.252, 0.252, 0.375], ["V", "4b", 0.5, 0.2451, 0], ["O", "8d", 0.0264, 0.2691, 0.75], ["O", "8d", 0.2699, 0.4859, 0.9829]]}}, "notes_on_the_results": {"notes": ["A learned potential took the relaxation's first steps, and DFT finished it. Its relaxation looked for no distortion of lower symmetry, except any that an order of spins or orbitals brings. A separate calculation of its harmonic phonons, in the same method, gave an imaginary mode. That may mean that the crystal would distort at 0 K, but in a metal or a magnet it can also be only an error of that calculation. These values are for the structure as given.", "Through its 6 O, Zn1 shares edges with 2 Zn and 4 V, and corners with 6 Zn (Zn–O–Zn 116 to 120°). Through its 4 O, Zn2 shares corners with 6 Zn (Zn–O–Zn 116 to 120°) and 6 V. Through its 6 O, V shares edges with 4 Zn and 2 V, and corners with 6 Zn.", "Another structure of this formula, one from the Materials Project in space group Imma, lies 2 meV per atom above the crystal, which counts as a tie, and has nearly the same volume.", "Occupations of the d shells' natural orbitals, out of 1 for each spin, with U = 1 eV on V: V, majority 0.98, 0.35, 0.33, 0.21, 0.20 and minority 0.31, 0.30, 0.17, 0.16, 0.12.", "The electrons with a U may settle in several states, and this is the lowest that a search found in this cell.", "The band gap is indirect, from Z to Γ. The least direct gap lies at a point near k = (0.05, 0.05, 0.43). Here k is in the reciprocal axes of the conventional cell."]}, "run_times": {"relaxation_and_ground_state": ["The learned potential PET-OMat, first guess at the structure, which DFT may not use (28 atoms): 9 s on 4 vCPUs (AMD EPYC).", "r²SCAN+U single point, 6 runs (28 atoms): from 10 s (36 k-points, light settings) to 37 s (36 k-points, spin-polarised) on 4 vCPUs (AMD EPYC), summing to 2.4 min.", "r²SCAN+U single point, 10 runs (spin-polarised): from 15 s (28 atoms, 36 k-points, light settings) to 52 s (28 atoms, 150 k-points) on 16 vCPUs (AMD EPYC), summing to 4.2 min.", "r²SCAN+U search for the lowest filling of the orbitals, 2 runs (28 atoms, 8 k-points, spin-polarised, light settings): 18 s to 2.5 min each on 4 vCPUs (AMD EPYC).", "r²SCAN+U relaxation (28 atoms, 36 k-points, spin-polarised, 7 steps): 27 s on 16 vCPUs (AMD EPYC).", "r²SCAN+U single point with band energies, 3 runs (28 atoms, 150 k-points, spin-polarised): from 72 s (bands at 18 k-points) to 88 s (bands at 131 k-points) on 16 vCPUs (AMD EPYC), summing to 3.9 min.", "Together these used 2.6 vCPU-hours."]}}